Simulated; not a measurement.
{"formula": "Na2BaAs4", "space_group": "C2/c", "property": "spin–orbit splittings at the band edges", "method": {"name": "r²SCAN with spin–orbit coupling", "program": "dft", "known_error": "In our tests on 11 semiconductors with no atom heavier than tellurium, r²SCAN's split-off energies were typically 5% under the measured ones (in Carrier and Wei, arXiv:cond-mat/0403409), while its gaps are usually too narrow, and its spin splittings have had only one test against measurement (Sakano et al., arXiv:1205.3005)."}, "notes": ["The bands, and so the gap, were made self-consistent with spin–orbit coupling, with no atom moved.", "The crystal has an inversion, which with time reversal keeps every level twofold, so no band's spins are split.", "Coordinates of k are in the reciprocal axes of the conventional cell."], "caution": "The crystal's structure or ground state is in some doubt; see the notes after the results.", "structure": {"cell": {"a": 19.18, "b": 5.71, "c": 6.959, "beta": 105.17}, "sites": [["Na", "8f", 0.1985, 0.0975, 0.1428], ["Ba", "4e", 0, 0.2358, 0.25], ["As", "8f", 0.1001, 0.296, 0.712], ["As", "8f", 0.1661, 0.4159, 0.4737]], "relaxed_in": "r²SCAN+rVV10", "starting_structure": "a calculated one from the Alexandria database"}, "values": {"r²SCAN_gap_without_the_coupling_eV": 0.33, "r²SCAN_gap_with_the_coupling_eV": 0.32, "valence_top_at": "near k = (0.99, 0.41, 0)", "conduction_bottom_at": "zone-boundary point k = (0.5, 0.5, −0.5)", "valence_spin_splitting_meV": 0, "valence_spin_splitting_coefficient_α_eV_Å": 0, "conduction_spin_splitting_meV": 0, "conduction_spin_splitting_coefficient_α_eV_Å": 0}, "ground_state": {"method": "r²SCAN+rVV10", "program": "dft", "energy_above_hull_meV_per_atom": 56, "magnetic_order": "none"}, "notes_on_the_results": {"notes": ["Without the coupling, neither edge is a threefold level that lies clear of the other bands, so no split-off energy is given.", "The remaining notes are on the crystal's structure and ground state.", "In r²SCAN+rVV10, a gap as narrow as this crystal's is often half the real one, or less."]}, "run_times": {"this_property": ["r²SCAN single point (14 atoms, 24 k-points): 16 s on 4 vCPUs (Intel Xeon).", "r²SCAN single point (14 atoms, 120 k-points): 15 s on 16 vCPUs (Intel Xeon).", "r²SCAN single point with band energies, 2 runs (14 atoms, 72 k-points): 10 s (bands at 45 k-points) and 38 s (bands at 110 k-points) on 16 vCPUs (Intel Xeon).", "r²SCAN+SOC single point with band energies (14 atoms, 48 k-points, with a search for the band edges over many further k-points): 9 s on 16 vCPUs (AMD EPYC).", "Together these used 20 vCPU-minutes."]}}